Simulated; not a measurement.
{"formula": "LaFe9Si4", "space_group": "I4/mcm", "property": "vacancy", "of": {"defect": "Si vacancy", "ends_as": "Fe on Si's site, 3.9 Å from a vacancy of Fe", "charge": 0}, "method": {"name": "r²SCAN supercell, relaxed in a fixed cell", "program": "dft", "known_error": "In 25 pure metals the vacancy's energy was 0.3 eV from the measured one on average and up to 1.1 eV off; no alloy or metallic compound was checked, and of magnetic compounds only two oxides, whose O vacancies were 0.3 and 0.9 eV too high."}, "notes": ["It is in a ferromagnetic supercell of 56 atoms that repeats every 8.2 Å.", "In the compound the chemical potential of Si is at most its element's, and wherever it is lower, the vacancy costs less by as much.", "The remaining notes are on the crystal's structure and ground state.", "r²SCAN puts the magnetic metals Cr, Fe and Co too low in energy beside many of their compounds, so one that has been made can seem unstable, most of all where that element is among its competing phases.", "r²SCAN can give a metal moments that are too large, or that the real one lacks, and can choose the wrong order."], "values": {"formation_energy_with_its_atom_put_in_its_element_eV": 2.4, "the_same_with_no_atom_moved_eV": 3.07, "element_as": "Si (space group Fd-3m)", "change_of_net_moment_muB": 0.5}, "structure": {"cell": {"a": 8.052, "c": 11.68}, "sites": [["La", "4a", 0, 0, 0.25], ["Fe", "4d", 0, 0.5, 0], ["Fe", "16k", 0.0635, 0.2029, 0], ["Fe", "16l", 0.1148, 0.6148, 0.3219], ["Si", "16l", 0.1786, 0.6786, 0.1201]], "relaxed_in": "r²SCAN", "starting_structure": "a calculated one from the Materials Project"}, "ground_state": {"method": "r²SCAN", "program": "dft", "energy_above_hull_meV_per_atom": 33, "magnetic_order": "ferromagnetic"}, "notes_on_the_results": {"notes": ["Relaxing moves the nearest atoms: 9 Fe by between 0.01 Å inwards and 0.09 Å outwards; 1 Si by 0.07 Å inwards. One Fe atom moves into the empty site and leaves its own, so the defect is an antisite, 3.9 Å from a vacancy of Fe. The distances that shorten by 0.4 Å or more, to under 3.6 Å, are 2 Fe–Fe from 5.74 to 2.52 Å, 2 Fe–La from 4.97 to 3.30 Å, 2 Fe–Fe from 4.82 to 2.60 Å, 2 Fe–Fe from 6.20 to 2.60 Å, 1 Fe–Si from 3.92 to 2.70 Å and 1 Fe–Si from 4.88 to 3.34 Å.", "A learned potential (PET-OMat) gave DFT its first guess, and found no other low minimum by pushing the atoms around this vacancy. The potential also relaxed nearby atoms of other elements into the empty site. Only its lowest result was a further starting structure for DFT, with one Fe moved in from 3.9 Å away, though the nearest Fe lies at 2.4 Å. That led to the lowest form. A form with the site still empty could persist behind a barrier, which wasn't calculated. Such a search can miss a still lower form. Also relaxed: the same site from its first guess, 0.54 eV higher (its largest move is Fe's 0.16 Å)."]}, "run_times": {"this_property": ["The learned potential PET-OMat, relaxations of a supercell with a vacancy (55 atoms, 1 defect position): 42 s on 16 vCPUs (AMD EPYC).", "r²SCAN relaxation in a fixed cell (55 atoms, 32 k-points, spin-polarised, 5 steps): 2.1 min on 16 vCPUs (AMD EPYC).", "r²SCAN single point, 4 runs (spin-polarised): from 17 s (28 atoms, 4×4×4 k-mesh) to 5.3 min (55 atoms, 192 k-points) on 16 vCPUs (AMD EPYC), summing to 7.8 min.", "r²SCAN relaxation in a fixed cell, 2 runs (32 k-points, spin-polarised): 2.4 min (56 atoms, 5 steps) and 10 min (55 atoms, 4 steps) on 16 vCPUs (Intel Xeon).", "r²SCAN single point, 2 runs (55 atoms, spin-polarised): 6.0 min (32 k-points) and 21 min (192 k-points) on 16 vCPUs (Intel Xeon).", "r²SCAN single point (55 atoms, 32 k-points, spin-polarised): 7.7 min on 4 vCPUs (Intel Xeon).", "Together these used 14 vCPU-hours.", "Its runs, timed or not, include those on the perfect crystal, but not any shared ones behind its element's energy.", "Besides those, the learned potential PET-OMat, relaxations with an atom of another element moved into the empty site: 10 min on 16 vCPUs (AMD EPYC), for 64 vacancies at once."]}}